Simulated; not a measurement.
{"material": "amorphous SiO₂/largely crystalline HfO₂ with an oxide layer of 50% Li and 50% U", "family": "dipole layers between amorphous silica and largely crystalline hafnia", "design": {"dopant": "Li", "codopant": "U", "share": 50}, "added_cations_1e14_per_cm2": {"Li": 3.63, "U": 3.63}, "method": "Learned potentials made this structure. NEP89 quenched the two films, and PET-MAD relaxed them, and then, with every mass set to 25 u, melted the middle of the stack at 5000 K, held it at 3200 K for 4.5 ps, cooled it to 1400 K in 9 ps and then to 100 K, and relaxed it. r²SCAN at 500 eV (PAW, Γ point, dipole correction) then relaxed it for up to 12 steps, towards 0.12 eV/Å. Atoms tagged 0 stayed where the potentials put them, and those tagged 2 moved as one body. The undoped stacks' and crystalline oxides' values were calculated beforehand in the DFT code, with the same PAW files. A threshold shift is the vacuum step of a blank, which is the same stack with a layer of HfO₂, less this stack's.", "check_against_measurements": "This method missed its check: for six elements, differences between mean shifts were 0.32 V off, where 0.25 was allowed and predicting no change gives 0.44. That supports a large change's direction, and not its size. The other quantities are unchecked. No measured shift was compared for Li. No measured shift was compared for U.", "limits": "There is no silicon channel, gate metal or fixed charge, and the layer was put at the interface by hand. The potentials have no explicit long-range electrostatics. PET-MAD's energies favour large dipoles more than r²SCAN's do, so it probably exaggerates differences between layers. The slab's free faces can set its gap. The melt's height is fixed by an assumed volume for each oxide, which the added thickness mostly repeats.", "note": "This is one small glass. Its step scatters from glass to glass by 0.6 to 1.2 V, depending on the layer, so only the mean of many is a prediction. A state's shares are as the DFT code divides it among the atoms, and another division would give other shares.", "zero_of_the_shifts": "The blank only adds HfO₂ to HfO₂, which should shift nothing, yet its vacuum step lies 0.26 ± 0.05 V from that of the stack with no layer, for an unknown cause. So the zero of these shifts is unsure by about that much, and those from the blank were mostly more negative than the measured ones.", "threshold_shift_of_all_cells_V": {"mean": -0.603, "standard_error": 0.077, "cells": 122, "mean_from_the_stack_with_no_layer": -0.338}, "r2SCAN": {"vacuum_step_hafnia_less_silica_eV": -2.263, "slab_gap_eV": 1.066, "highest_filled_state_shares": {"Si": 0.04, "O": 0.96, "Hf": 0.0, "Li": 0.0, "U": 0.0}, "lowest_empty_state_shares": {"Si": 0.0, "O": 0.08, "Hf": 0.0, "Li": 0.0, "U": 0.91}, "threshold_shift_V": 1.412, "largest_force_left_eV_per_angstrom": 0.119, "dopants": {"Li": {"effective_coordination_number": 2.62, "oxygen_bond_angstrom": 1.994, "share_of_its_oxygens_on_Si": 0.3, "share_of_its_oxygens_on_Hf": 0.7}, "U": {"effective_coordination_number": 4.53, "oxygen_bond_angstrom": 2.025, "share_of_its_oxygens_on_Si": 0.17, "share_of_its_oxygens_on_Hf": 0.72}}, "Si_O_Si_bridges": 43, "oxygens_on_one_Si": 10, "O_O_bonds": 0}, "structure_from_the_learned_potentials": {"cell_angstrom": [10.5, 10.5, 29.0], "elements": "Si O Si O O O O O O Si O O O O Si Si O Si O Si O O O O Si O Si Si O O Si O O Si Si Si O O O Si O Si O O O Si Si Si Si O O O O O O O O O O O Si Si O O Si O O Si O O O O O O O Hf Hf O O Hf O O O Hf O O Hf O Hf O O Hf O Hf O O Hf Hf O O Hf O O Hf O O O O Hf Hf Hf O O O O O Hf O Hf O O O O O O O O Hf Hf O O O Hf Hf Hf O O O O O O Hf Hf O O Li O O O Li Li U O O U O O O O U O O O Li O U", "tags": "0001010000110101000111100111100111110110010100100001100100011101111000111121211111212121212121111122121121212222111221222221121112212212122212221111111111111111111111", "positions_angstrom": [[9.522, 5.212, 6.368], [1.116, 10.161, 7.579], [8.882, 2.516, 6.362], [1.461, 9.948, 11.533], [2.77, 6.05, 5.536], [8.763, 2.158, 15.317], [8.828, 3.955, 5.585], [6.67, 3.954, 8.935], [2.35, 8.626, 5.654], [1.227, 9.735, 5.989], [0.307, 8.094, 12.951], [2.773, 7.743, 11.921], [7.623, 1.512, 6.095], [4.595, 8.228, 10.065], [9.323, 7.994, 6.308], [3.348, 4.447, 9.107], [2.025, 3.406, 5.274], [4.542, 7.228, 8.819], [2.175, 1.933, 7.324], [2.739, 0.33, 11.063], [7.919, 0.527, 10.807], [0.802, 1.89, 9.451], [2.489, 1.891, 11.47], [5.944, 7.46, 8.0], [6.15, 8.318, 6.62], [4.036, 10.113, 11.706], [8.982, 5.706, 14.03], [9.981, 8.324, 9.354], [2.834, 0.3, 9.426], [8.635, 5.38, 7.736], [1.447, 2.0, 5.867], [5.266, 7.895, 12.702], [8.171, 2.911, 12.029], [8.137, 10.393, 17.757], [9.29, 3.966, 11.585], [1.406, 2.822, 10.651], [1.71, 0.561, 5.146], [4.204, 3.111, 9.293], [6.901, 9.89, 18.725], [3.375, 7.465, 6.104], [9.518, 6.581, 5.526], [7.178, 1.67, 11.728], [7.717, 8.217, 6.201], [4.243, 5.752, 9.451], [3.365, 7.484, 7.73], [2.111, 4.739, 6.25], [1.268, 8.338, 11.702], [8.258, 4.146, 8.711], [6.875, 0.624, 7.261], [3.033, 4.495, 7.545], [9.944, 7.774, 7.814], [5.975, 2.2, 10.808], [0.183, 3.177, 11.62], [5.924, 9.937, 6.713], [8.842, 2.826, 7.96], [10.128, 9.972, 9.536], [4.935, 7.755, 5.649], [0.576, 4.932, 6.748], [10.242, 9.147, 5.62], [0.594, 7.679, 10.328], [8.503, 10.103, 9.65], [5.728, 2.691, 9.316], [5.98, 1.523, 8.253], [8.39, 8.45, 9.878], [4.249, 8.472, 11.646], [8.998, 4.465, 10.085], [9.327, 5.296, 12.503], [1.67, 0.915, 8.477], [10.326, 1.927, 5.99], [8.086, 10.448, 8.106], [2.04, 4.192, 10.022], [2.546, 5.934, 14.986], [7.574, 4.565, 17.047], [0.399, 8.099, 15.985], [1.463, 4.681, 23.849], [4.399, 1.355, 16.16], [8.469, 6.126, 22.319], [6.586, 1.224, 13.118], [9.66, 10.258, 18.413], [9.791, 8.827, 14.471], [3.759, 3.648, 16.066], [1.482, 0.894, 20.075], [6.712, 2.29, 21.843], [10.254, 2.013, 19.525], [1.457, 2.238, 23.786], [6.865, 6.968, 18.33], [3.212, 3.534, 23.425], [8.15, 9.633, 16.329], [6.713, 3.54, 23.43], [0.179, 0.083, 14.792], [4.966, 9.932, 23.846], [1.252, 6.45, 16.379], [10.21, 7.533, 21.828], [3.328, 0.166, 19.155], [8.412, 7.183, 14.245], [8.447, 1.249, 20.237], [1.222, 1.151, 15.936], [7.312, 0.591, 14.842], [6.716, 10.26, 22.032], [8.469, 9.938, 23.844], [7.265, 5.023, 18.975], [3.216, 5.004, 22.034], [1.84, 8.907, 19.463], [6.377, 8.183, 19.744], [10.213, 10.26, 22.022], [8.999, 3.709, 18.989], [3.211, 2.283, 21.838], [5.557, 10.462, 15.519], [4.967, 0.875, 22.324], [10.216, 8.787, 23.412], [1.464, 0.872, 22.311], [10.205, 2.287, 21.832], [0.216, 4.913, 17.431], [2.702, 6.648, 17.765], [10.266, 7.183, 18.579], [8.465, 2.245, 23.795], [4.967, 6.123, 22.322], [6.047, 2.592, 15.495], [3.218, 8.786, 23.416], [6.727, 7.538, 21.837], [3.22, 7.532, 21.833], [3.218, 10.256, 22.025], [4.96, 4.684, 23.854], [8.49, 8.63, 20.194], [4.9, 0.815, 20.326], [1.466, 7.49, 23.781], [2.666, 0.4, 17.211], [6.509, 1.67, 19.407], [10.413, 5.216, 19.47], [8.476, 7.494, 23.794], [6.716, 5.011, 22.04], [4.421, 8.901, 19.27], [8.464, 0.879, 22.317], [1.466, 6.118, 22.315], [3.2, 7.232, 19.535], [4.959, 2.241, 23.799], [1.0, 3.581, 19.812], [4.972, 7.491, 23.792], [8.466, 4.689, 23.85], [10.215, 5.005, 22.03], [1.534, 6.222, 20.27], [6.722, 8.788, 23.422], [10.212, 3.534, 23.421], [1.467, 9.932, 23.836], [4.763, 1.392, 18.099], [4.197, 6.691, 13.744], [2.876, 1.565, 14.805], [0.101, 2.034, 17.489], [7.928, 4.567, 14.543], [7.046, 8.248, 13.109], [7.067, 7.774, 16.421], [10.336, 8.748, 19.785], [5.826, 6.382, 15.61], [8.141, 9.726, 13.731], [9.499, 3.59, 16.342], [2.122, 4.339, 12.788], [10.214, 5.432, 15.068], [0.826, 3.074, 15.309], [8.581, 5.879, 20.247], [5.968, 4.547, 15.483], [4.734, 4.609, 13.841], [6.037, 3.576, 19.328], [5.002, 6.456, 20.167], [2.734, 3.543, 20.49], [7.678, 1.457, 17.643], [2.749, 3.893, 14.388]]}, "structure_after_r2SCAN": {"cell_angstrom": [10.5, 10.5, 29.0], "elements": "Si O Si O O O O O O Si O O O O Si Si O Si O Si O O O O Si O Si Si O O Si O O Si Si Si O O O Si O Si O O O Si Si Si Si O O O O O O O O O O O Si Si O O Si O O Si O O O O O O O Hf Hf O O Hf O O O Hf O O Hf O Hf O O Hf O Hf O O Hf Hf O O Hf O O Hf O O O O Hf Hf Hf O O O O O Hf O Hf O O O O O O O O Hf Hf O O O Hf Hf Hf O O O O O O Hf Hf O O Li O O O Li Li U O O U O O O O U O O O Li O U", "tags": "0001010000110101000111100111100111110110010100100001100100011101111000111121211111212121212121111122121121212222111221222221121112212212122212221111111111111111111111", "positions_angstrom": [[9.522, 5.212, 6.368], [1.116, 10.161, 7.579], [8.882, 2.516, 6.362], [1.425, 9.852, 11.56], [2.77, 6.05, 5.536], [8.828, 1.827, 15.356], [8.828, 3.955, 5.585], [6.67, 3.954, 8.935], [2.35, 8.626, 5.654], [1.227, 9.735, 5.989], [0.302, 7.916, 12.948], [2.756, 7.65, 11.897], [7.623, 1.512, 6.095], [4.577, 8.237, 10.06], [9.323, 7.994, 6.308], [3.359, 4.439, 9.103], [2.025, 3.406, 5.274], [4.542, 7.228, 8.819], [2.175, 1.933, 7.324], [2.696, 0.255, 11.092], [7.893, 0.452, 10.801], [0.81, 1.888, 9.464], [2.447, 1.817, 11.532], [5.944, 7.46, 8.0], [6.15, 8.318, 6.62], [3.985, 10.037, 11.766], [8.915, 5.401, 14.179], [9.965, 8.292, 9.353], [2.805, 0.276, 9.461], [8.635, 5.38, 7.736], [1.447, 2.0, 5.867], [5.251, 7.754, 12.656], [8.206, 2.8, 12.028], [8.277, 9.971, 17.746], [9.285, 3.897, 11.596], [1.427, 2.797, 10.67], [1.71, 0.561, 5.146], [4.215, 3.105, 9.304], [7.064, 9.452, 18.74], [3.375, 7.465, 6.104], [9.518, 6.581, 5.526], [7.18, 1.596, 11.718], [7.717, 8.217, 6.201], [4.242, 5.753, 9.459], [3.365, 7.484, 7.73], [2.111, 4.739, 6.25], [1.245, 8.237, 11.69], [8.258, 4.146, 8.711], [6.875, 0.624, 7.261], [3.033, 4.495, 7.545], [9.944, 7.774, 7.814], [5.983, 2.18, 10.826], [0.208, 3.17, 11.641], [5.924, 9.937, 6.713], [8.842, 2.826, 7.96], [10.119, 9.936, 9.552], [4.935, 7.755, 5.649], [0.576, 4.932, 6.748], [10.242, 9.147, 5.62], [0.56, 7.607, 10.32], [8.492, 10.057, 9.632], [5.739, 2.684, 9.324], [5.98, 1.523, 8.253], [8.372, 8.409, 9.864], [4.221, 8.403, 11.641], [8.98, 4.442, 10.116], [9.285, 5.148, 12.63], [1.67, 0.915, 8.477], [10.326, 1.927, 5.99], [8.086, 10.448, 8.106], [2.078, 4.163, 10.064], [2.46, 5.41, 15.176], [7.653, 4.146, 17.156], [0.438, 7.718, 15.971], [1.628, 4.239, 23.913], [4.471, 0.99, 16.211], [8.634, 5.684, 22.383], [6.648, 1.088, 13.124], [9.799, 9.737, 18.394], [9.801, 8.537, 14.513], [3.87, 3.208, 16.132], [1.59, 0.429, 20.132], [6.876, 1.848, 21.907], [10.398, 1.606, 19.608], [1.622, 1.796, 23.85], [7.053, 6.549, 18.39], [3.377, 3.091, 23.489], [8.25, 9.29, 16.285], [6.878, 3.098, 23.493], [0.216, -0.243, 14.893], [5.131, 9.49, 23.909], [1.225, 6.096, 16.549], [10.375, 7.091, 21.892], [3.505, -0.273, 19.203], [8.392, 6.887, 14.492], [8.623, 0.766, 20.303], [1.308, 0.768, 16.021], [7.342, 0.292, 14.779], [6.881, 9.818, 22.096], [8.634, 9.496, 23.907], [7.363, 4.6, 19.097], [3.381, 4.562, 22.097], [1.992, 8.468, 19.568], [6.539, 7.76, 19.776], [10.378, 9.817, 22.086], [9.109, 3.294, 19.104], [3.376, 1.841, 21.902], [5.614, 10.13, 15.474], [5.132, 0.433, 22.387], [10.381, 8.345, 23.475], [1.629, 0.43, 22.375], [10.37, 1.845, 21.896], [0.306, 4.475, 17.554], [2.774, 6.311, 17.83], [10.479, 6.793, 18.642], [8.63, 1.803, 23.859], [5.132, 5.681, 22.386], [6.156, 2.188, 15.622], [3.383, 8.344, 23.48], [6.892, 7.096, 21.901], [3.385, 7.09, 21.897], [3.383, 9.814, 22.089], [5.125, 4.242, 23.917], [8.678, 8.22, 20.241], [5.069, 0.354, 20.384], [1.631, 7.048, 23.845], [2.766, 0.019, 17.292], [6.67, 1.218, 19.459], [10.553, 4.797, 19.573], [8.641, 7.052, 23.858], [6.88, 4.569, 22.104], [4.571, 8.453, 19.317], [8.629, 0.437, 22.381], [1.63, 5.676, 22.379], [3.36, 6.785, 19.597], [5.124, 1.799, 23.863], [1.142, 3.162, 19.898], [5.136, 7.049, 23.856], [8.63, 4.246, 23.914], [10.38, 4.563, 22.093], [1.711, 5.77, 20.336], [6.886, 8.346, 23.485], [10.377, 3.092, 23.485], [1.632, 9.49, 23.9], [4.924, 0.913, 18.145], [4.333, 6.358, 13.554], [2.926, 1.204, 14.859], [0.185, 1.628, 17.567], [7.84, 4.237, 14.584], [7.06, 8.025, 12.983], [7.318, 7.294, 16.266], [10.504, 8.372, 19.865], [5.834, 5.972, 15.724], [8.17, 9.432, 13.676], [9.553, 3.192, 16.45], [2.201, 4.204, 12.862], [10.113, 5.043, 15.25], [0.863, 2.707, 15.386], [8.726, 5.483, 20.318], [5.968, 4.139, 15.602], [4.763, 4.258, 13.926], [6.16, 3.114, 19.397], [5.185, 5.994, 20.2], [2.901, 3.132, 20.556], [7.869, 1.054, 17.723], [2.773, 3.511, 14.403]]}, "run_times": ["melt and quench of 2 cells with the learned potential PET-MAD, 64 runs (166 atoms): 2,204 to 5,526 s each on 4 vCPUs (AMD EPYC, Intel Xeon).", "r²SCAN relaxation, 127 runs (166 atoms): 460 to 5,782 s each on 16 vCPUs (AMD EPYC, Intel Xeon).", "HSE06 single point, 4 runs (166 atoms): 668 to 1,312 s each on 16 vCPUs (AMD EPYC, Intel Xeon)."]}